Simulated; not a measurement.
{"formula": "Gd2Zr2O7", "space_group": "P2_1/c", "property": "refractive index and optical absorption", "method": {"name": "r²SCAN by independent particles, moved to HSE06's gap, without excitons, local fields, phonons or spin–orbit coupling", "program": "dft", "known_error": "We have no test on magnets, and in our tests on 54 other crystals with direct gaps over 1.2 eV, it missed the refractive index measured below the gap by 3% on average."}, "notes": ["In a magnet one shift for all transitions is crude, and those within an ion's own shell, which colour many such crystals, are missing. r²SCAN misplaces the f levels of Gd, so the transitions from or to them are unreliable.", "Coordinates of k are in the reciprocal axes of the conventional cell.", "The remaining notes are on the crystal's structure and ground state.", "The gap in r²SCAN is typically 20 to 30% too narrow, by our tests.", "r²SCAN can choose the wrong magnetic order, or give one to a crystal that really has none."], "caution": "The crystal's structure or ground state is in some doubt; see the notes after the results.", "values": {"refractive_index_at_long_wavelengths": 2.03, "electronic_permittivity": 4.12, "refractive_index_at_589_nm": 2.07, "refractive_index_at_589_nm_by_polarisation": {"along b": 2.05, "at 25° from c": 2.07, "at 40° from a": 2.08}, "birefringence_at_long_wavelengths": 0.031, "birefringence_at_589_nm": 0.033, "abbe_number": 40, "onset_of_direct_absorption_at_1_per_μm_eV": 5.56, "onset_above_band_gap_eV": 0.08, "onset_of_direct_absorption_at_10_per_μm_eV": 5.95, "direct_absorption_at_589_nm_per_μm": 0, "efficiency_of_an_ideal_solar_cell_0.5_μm_thick_by_direct_absorption_percent": 0.0}, "structure": {"cell": {"a": 7.233, "b": 6.779, "c": 12.784, "beta": 105.23}, "sites": [["Gd", "4e", 0.0299, 0.0926, 0.3591], ["Gd", "4e", 0.1796, 0.138, 0.1111], ["Zr", "4e", 0.307, 0.5888, 0.3884], ["Zr", "4e", 0.4414, 0.6084, 0.1066], ["O", "4e", 0.0654, 0.7366, 0.8286], ["O", "4e", 0.0872, 0.0854, 0.9212], ["O", "4e", 0.1812, 0.0518, 0.5425], ["O", "4e", 0.2976, 0.1406, 0.2951], ["O", "4e", 0.3107, 0.5959, 0.232], ["O", "4e", 0.4088, 0.5796, 0.5759], ["O", "4e", 0.453, 0.6592, 0.9394]], "relaxed_in": "r²SCAN", "starting_structure": "a calculated one from the Materials Project"}, "ground_state": {"method": "r²SCAN", "program": "dft", "energy_above_hull_meV_per_atom": 98, "magnetic_order": "ferrimagnetic", "kind_of_order_is_decided_in_this_method": false}, "notes_on_the_results": {"notes": ["Every transition is moved up by 1.16 eV, which makes the least direct gap 5.52 eV, as in HSE06. The band gap in HSE06 is 5.48 eV, and without phonons nothing is absorbed between the two.", "The transition across r²SCAN's least direct gap, at a point near k = (0.35, 0.25, −0.17), is weak: its Kane energy 2|p|²/m is 0.03 eV, as a mean over polarisations. The first transition at that point whose mean Kane energy is 1 eV or more lies 0.77 eV higher.", "The polarisations' onsets lie close together: their spread, from where one reaches 1 per μm to where all do, is 0.05 eV.", "Up to 13 eV, the mean ε₂, smoothed by 0.1 eV, has a peak of 5.8 at 10.0 eV.", "The onsets share the error of HSE06's gap. In our tests on crystals other than halides to which it gave 4 to 6 eV, HSE06 missed 14 measured band gaps by 0.4 eV on average, nearly always too narrow, and 28 edges of absorption by as much, either way.", "The remaining notes are on the crystal's structure and ground state.", "The crystal's relaxation moved far from the starting structure.", "Another structure of this formula, one from the Materials Project in space group Fd-3m, lies 79 meV per atom below the crystal.", "The magnetic order is undecided, since the lowest states are too close to rank with confidence. Its opposed Gd moments are equal, as in an antiferromagnet, and it counts as ferrimagnetic only because no symmetry relates their sites."]}, "run_times": {"this_property": ["HSE06 single point with band energies (44 atoms, 12 k-points, bands at 9 k-points, spin-polarised): 2.8 min on 32 vCPUs (Intel Xeon).", "r²SCAN single point with independent-particle optics (44 atoms, 72 k-points, 36-point k-mesh for the optics, 470 bands, k·p interpolation between the k-points, spin-polarised): 6.4 min on 16 vCPUs (Intel Xeon).", "r²SCAN single point with independent-particle optics (44 atoms, 72 k-points, 1 k-point for the optics, 211 empty bands, spin-polarised): 4.8 min on 16 vCPUs (Intel Xeon).", "Together these used 4.5 vCPU-hours."]}}